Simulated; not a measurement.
{"formula": "Y6UO12", "space_group": "R-3", "property": "relaxed structure and formation energy", "method": {"name": "r²SCAN", "program": "dft", "known_error": "On compounds of Pa to Cm in our tests, with or without rVV10, it missed over 50 measured formation enthalpies by 0.07 to 0.08 eV per atom and 147 volumes by 2.2% on average."}, "notes": ["A learned potential took the relaxation's first steps, and DFT finished it. No distortion of lower symmetry was looked for, except any that an order of spins or orbitals brings, so the crystal may be unstable against one.", "The values with spin–orbit coupling rest on a further run, with no atom moved. All the others leave it out. With Pa to Cm we haven't tested the coupling's effect on the formation energy against measurement, and it can differ much between functionals and between programs.", "The hull is built from a list of measured and predicted phases of these elements, in the same method. Most of those were relaxed by a learned potential and then loosely by DFT, which in a few left the potential's cell as it was.", "In our tests the cohesive energies of 22 transition metals missed by 0.4 eV per atom on average, and a compound carries its elements' errors in proportion.", "In our tests the cohesive energies of Th to Cm missed by up to 1 eV per atom.", "A label such as O1 counts that element's sites, in the structure's order.", "The formation energy is relative to hcp Y (ferromagnetic in r²SCAN, unlike the real metal; the moments lower that metal by about 40 meV per Y atom), α-U and O₂ molecules.", "Our list of phases has no other structure of this formula, so none was compared.", "Uranium has no stable isotope, so this crystal is radioactive.", "Where empty 5f levels set the gap, that in r²SCAN can be far narrower than a hybrid functional's, and we haven't tested it against measurement.", "With spin–orbit coupling a gap in r²SCAN is usually too narrow, so it needn't be nearer the real one than the gap without."], "values": {"formation_energy_eV_per_atom": -3.833, "energy_above_hull_meV_per_atom": 0, "cohesive_energy_eV_per_atom": 7.22, "band_gap_eV": 2.17, "gap_is_direct": false, "least_direct_gap_eV": 2.2, "density_g_per_cm3": 5.98, "volume_Å3_per_atom": 14.08, "magnetic_order": "none", "formation_energy_with_spin_orbit_eV_per_atom": -3.848, "band_gap_with_spin_orbit_eV": 2.02, "least_direct_gap_with_spin_orbit_eV": 2.07, "dimensions_of_bonding": 3, "is_polar": false, "nearest_neighbours_Å": {"U–O": 2.08, "Y–O": 2.21}, "neighbours": {"Y": "7 O (6 at 2.21 to 2.37 and 1 at 2.74 Å)", "U": "6 O at 2.08 Å [UO₆ octahedron, angles 84 to 96°]", "O1": "4 Y (1 at 2.21, 2 at 2.26 and 1 at 2.30 Å)", "O2": "1 U at 2.08 Å and 3 Y (1 at 2.36, 1 at 2.37 and 1 at 2.74 Å)"}, "shortest_distances_of_other_pairs_Å": {"Y–Y": 3.53, "Y–U": 3.69}, "lowest_mixture_of_other_formulas": [{"formula": "Y2O3", "space_group": "Ia-3", "share_of_atoms": 0.526, "formation_energy_eV_per_atom": -3.871, "structure_is_from": "the Materials Project"}, {"formula": "Y2UO6", "space_group": "Immm", "share_of_atoms": 0.474, "formation_energy_eV_per_atom": -3.741, "structure_is_by_analogy": true}], "energy_above_that_mixture_meV_per_atom": -24}, "structure": {"cell": {"a": 9.945, "c": 9.373}, "sites": [["Y", "18f", 0.0376, 0.2511, 0.6417], ["U", "3a", 0, 0, 0], ["O", "18f", 0.03, 0.2205, 0.3978], ["O", "18f", 0.0358, 0.1958, 0.887]], "relaxed_in": "r²SCAN", "before_relaxation": {"source": "a calculated one from the Materials Project", "space_group": "R-3", "cell": {"a": 9.943, "c": 9.369}, "sites": [["Y", "18f", 0.0376, 0.251, 0.6417], ["U", "3a", 0, 0, 0], ["O", "18f", 0.03, 0.2203, 0.3976], ["O", "18f", 0.0353, 0.1955, 0.8869]]}}, "notes_on_the_results": {"notes": ["Through its 7 O, Y shares edges with 8 Y and 1 U, and corners with 2 Y and 1 U. Through its 6 O, U shares edges with 6 Y, and corners with 6 Y.", "The relaxed crystal is itself among the listed phases, one from the Materials Project, and the Materials Project or the COD lists a sample in its space group.", "No moments survive from a start with parallel spins.", "The band gap is indirect, from a point near k = (0.54, 0.27, 0.09) to the zone-boundary point k = (0, 1, 0.5). The least direct gap lies at a point near k = (0.54, 0.28, 0.07). Here k is in the reciprocal axes of the conventional cell."]}, "run_times": {"relaxation_and_ground_state": ["r²SCAN single point, 3 runs (19 atoms): from 6 s (3×3×3 k-mesh) to 48 s (54 k-points, spin-polarised) on 4 vCPUs, summing to 65 s.", "r²SCAN relaxation (19 atoms, 54 k-points, 7 steps): 34 s on 4 vCPUs (AMD EPYC 9R45).", "r²SCAN single point with band energies (19 atoms, 54 k-points, bands at 63 k-points): 7 s on 16 vCPUs (AMD EPYC).", "r²SCAN single point with band energies (19 atoms, 54 k-points, bands at 19 k-points): 11 s on 4 vCPUs (Intel Xeon 6975P-C).", "r²SCAN+SOC single point with band energies (19 atoms, 3×3×3 k-mesh, bands at 12 k-points): 62 s on 4 vCPUs (AMD EPYC 9R45).", "r²SCAN+SOC single point with band energies (19 atoms, 3×3×3 k-mesh, with a search for the band edges over many further k-points): 3.0 min on 16 vCPUs (AMD EPYC).", "Together these used 61 vCPU-minutes."]}}